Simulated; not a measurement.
{"formula": "Y5Si3N9", "space_group": "Cmce", "property": "Bader charges", "method": {"name": "r²SCAN, with Bader's analysis of the density", "program": "our DFT code", "known_error": "In our tests on over 100 crystals, our DFT code's and VASP's mean charges of an element differed by 0.01 e in the median, and by about 0.3 e at most, in perchlorates, where our DFT code's match a calculation with all the electrons."}, "notes": ["Sites are numbered by element in the order of the structure's list, and are given only where an element's atoms differ by 0.05 e or more.", "A Bader charge is not an oxidation state: in a salt it's usually smaller, and in an alloy it also counts how the atoms share the space.", "Our own script averages the atoms' charges, and gives any maximum of the density on a bond between two like atoms of a non-metal or metalloid to those atoms.", "The remaining notes are on the crystal's structure and ground state.", "The gap in r²SCAN is typically 20 to 30% too narrow, by our tests."], "values": {"mean_charges_e": {"Y": 2.06, "Si": 3.18, "N": -2.2}, "charges_of_unlike_sites_e": {"Si1": 3.18, "Si2": 3.21, "Si3": 3.15, "N1": -2.18, "N2": -2.13, "N3": -2.32, "N4": -2.33, "N5": -2.13, "N6": -2.13}, "mean_basin_volumes_Å3": {"Y": 13.2, "Si": 3.0, "N": 15.5}}, "structure": {"cell": {"a": 10.281, "b": 10.913, "c": 15.314}, "sites": [["Y", "8d", 0.2053, 0, 0], ["Y", "8f", 0, 0.004, 0.1692], ["Y", "8f", 0, 0.01, 0.6093], ["Y", "16g", 0.2073, 0.2368, 0.3694], ["Si", "8e", 0.25, 0.4626, 0.25], ["Si", "8f", 0, 0.2374, 0.7243], ["Si", "8f", 0, 0.2433, 0.5156], ["N", "8f", 0, 0.1337, 0.9443], ["N", "8f", 0, 0.1481, 0.2997], ["N", "8f", 0, 0.2062, 0.1211], ["N", "16g", 0.1264, 0.1403, 0.738], ["N", "16g", 0.1346, 0.1451, 0.5026], ["N", "16g", 0.2307, 0.0364, 0.1519]], "relaxed_in": "r²SCAN", "starting_structure": "a calculated one from the Materials Project"}, "ground_state": {"method": "r²SCAN", "program": "our DFT code", "energy_above_hull_meV_per_atom": 75, "magnetic_order": "none"}, "run_times": {"this_property": ["Our DFT code, r²SCAN single point with Bader charges (68 atoms, 48 k-points): 52 s on 16 vCPUs (AMD EPYC)."]}}